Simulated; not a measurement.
{"material": "HfO2, as a (111) film at -1% biaxial strain", "series": ["Fluorite oxides, in a cell of 32 formula units, as a (111) film at -1% strain: the host changes", "HfO2, in a cell of 32 formula units, as a film at -1% strain: the film's plane changes", "HfO2, in a cell of 32 formula units, as a (111) film: the strain changes"], "method": "Plane-wave PAW DFT in our DFT code, with static nuclei, in a neutral periodic cell of 32 formula units, Hf32O64. Structures were searched with the learned potential PET-MAD, which also proposed the steps, and relaxed on r²SCAN+rVV10's forces at the k-point (¼, ¼, ¼). Values in r²SCAN, PBEsol and LDA are each relaxed again in that functional, on its own lattice, and HSE06's are single points on the r²SCAN+rVV10 structures. Energies, gaps and charges are taken on four k-points that include Γ, after a search for lower electronic states, which also tries spin in the main method, and in the others if the gap is narrow. A gap is between the last filled and the first empty level there, a defect's included. The smooth cutoff is centred at 570 eV, or 510 eV in HSE06. The film is a bulk cell with no surfaces, whose plane is held at this strain from the same composition's stress-free polar phase (positive is tensile). It can stretch and shear out of that plane. The polar phase's long axis is a, its polar and spacer layers alternate along b, and its polar axis is c. Space groups are those of the pure oxides. The starting state was tested for a plateau by relaxing its atoms further, towards 0.001 eV/Å, and then its cell if they moved, and any fall of over 0.5 meV per formula unit was kept. The reversed states and any minimum on a route weren't tested so. Coordinations are Hoppe's effective ones, with their weighted bond lengths. Uniform reversal is a climbing elastic band on which the rows of anions along c are held in step, as is the ions' net shift along a and b. The atoms are otherwise free. A barrier is its top over the starting state. That top wasn't tested for a second unstable direction, so a lower way may lie beside it. The polarisation is half the charge that a reversal moves along c, by Berry phases. Those phases, and the images' and the reversed state's energies, are at (¼, ¼, ¼). The steepest slope is the field along c at which the band's own path would run downhill throughout. Nothing is relaxed in a field, so it only estimates the intrinsic coercive field. Real films switch by nuclei and moving walls, at lower fields. The free path holds no atoms, and its barrier depends on the cell's size. It was searched with PET-MAD, on which its way between the saddles rests. The other methods have only the saddle that is highest in the main one.", "known_errors": ["The checks against measurements give mean differences, for r²SCAN+rVV10 unless another method is named. Our marks were set beforehand. A value's is in brackets, and changes between compositions or stresses have to be within 50% of their size, with 80% going the right way.", "The polarisation by the tetragonal route, against spontaneous ones inferred from Y-doped HfO2 films: 12% off on 3 values (mark 20%). This met our marks.", "That polarisation, against √3 times the remanent one of (111) HfO2 films with Ce, Y or Zr: 2.1 times as large on 5 values (mark 20%); the changes are 46% off; 2 of 2 go the right way. This missed our marks. A remanent value counts only the part of a film that is polar and switches.", "The steepest slope of a uniform reversal's energy against its polarisation, on the route where it's least, against the coercive fields along c of (111) HfO2 films with Ce, Y or Zr: 7.7 times as large on 5 values (mark 50%). This missed our marks. Films switch by nuclei and moving walls.", "Barriers have no measured values. Other dopants weren't checked, nor the effects of vacancies or strain.", "VASP's r²SCAN+rVV10 differs by 4% on 22 barriers (of 74 meV per formula unit on average).", "In undoped crystals, on 24 barriers (of 106 meV per formula unit on average), the differences from the RPA are 5% for r²SCAN+rVV10, 7% for r²SCAN, 5% for PBEsol, 9% for LDA and 12% for HSE06.", "The free path is searched twice, the second time harder, and the lower sound one is kept. ", "Our DFT code warns that the Berry phases' mesh is coarse, but 2×2×4 k-points changed 15 polarisations by 0.3% at most.", "Another quasi-random arrangement of the dopants changed 48 uniform barriers by 11% on average, and 37 meV per formula unit at most."], "doubts": ["Some of these results are doubtful; see the notes after them."], "starting_state": {"r²SCAN+rVV10": {"a_b_c_A": [5.207, 4.999, 5.027], "angles_deg": [89.3, 89.3, 89.3], "volume_per_cation_site_A3": 32.71, "by_element": {"Hf": {"coordination": 6.8, "bond_A": 2.125, "bader_charge_e": 2.73}, "O": {"coordination": 3.4, "bond_A": 2.123, "bader_charge_e": -1.36}}, "mean_anion_shifts_from_fluorite_A": {"tetragonal_along_a": 0.348, "polar_along_c": 0.293, "antipolar_along_c": 0.291}, "mean_stress_in_the_plane_GPa": -4.3}, "gap_eV": {"r²SCAN+rVV10": 4.99, "HSE06": 6.15}}, "uniform_reversal": {"by the tetragonal structure": {"motion": "The threefold oxygens go back through their fluorite sites, and the same layers end polar.", "barrier_meV_per_formula_unit": {"r²SCAN+rVV10": 83.7, "r²SCAN": 81.7, "PBEsol": 77.7, "LDA": 77.5, "HSE06": 74.6}, "polarisation_uC_per_cm2": {"r²SCAN+rVV10": 56.0, "r²SCAN": 54.2, "PBEsol": 56.4, "LDA": 58.8}, "steepest_slope_as_a_field_there_and_back_MV_per_cm": {"r²SCAN+rVV10": [18.7, 18.9], "r²SCAN": [17.9, 18.4], "PBEsol": [17.4, 17.6], "LDA": [18.8, 18.8]}, "reversed_state's_energy_meV_per_formula_unit": {"r²SCAN+rVV10": 0.0, "r²SCAN": 0.0, "PBEsol": 0.0, "LDA": 0.0}, "r²SCAN+rVV10": {"tetragonal_minimum": "yes", "polarisation_normal_to_the_film_uC_per_cm2": 33.0, "anions'_mean_travel_against_the_cations_A": 0.586, "effective_charge_of_an_anion_over_that_travel_e": -1.95, "images": {"charge_switched_uC_per_cm2": [0.0, 7.1, 14.2, 21.9, 30.0, 36.2, 55.2, 75.7, 82.0, 90.1, 97.7, 104.9, 112.0], "energy_meV_per_formula_unit": [0.0, 10.6, 35.3, 62.8, 80.0, 83.3, 77.5, 83.8, 80.6, 63.7, 36.2, 11.0, 0.0], "largest_force_left_eV_per_A": 0.04}}, "top": {"r²SCAN+rVV10": {"a_b_c_A": [5.197, 5.034, 5.043], "angles_deg": [88.7, 89.2, 89.1], "volume_per_cation_site_A3": 32.96, "by_element": {"Hf": {"coordination": 6.4, "bond_A": 2.122, "bader_charge_e": 2.74}, "O": {"coordination": 3.2, "bond_A": 2.122, "bader_charge_e": -1.37}}, "mean_anion_shifts_from_fluorite_A": {"tetragonal_along_a": 0.287, "polar_along_c": -0.094, "antipolar_along_c": -0.061}, "mean_stress_in_the_plane_GPa": -2.6}, "gap_eV": {"r²SCAN+rVV10": 5.29, "HSE06": 6.44}}}, "with the layers changing roles": {"motion": "The spacer layers turn polar as the polar ones turn into spacers. Halfway is the Pbcn structure, or the tetragonal one where the antipolar shift vanishes.", "barrier_meV_per_formula_unit": {"r²SCAN+rVV10": 92.7, "r²SCAN": 71.9, "PBEsol": 84.5, "LDA": 106.3, "HSE06": 61.2}, "HSE06_along_the_band": {"about": "The r²SCAN+rVV10 top is image 6, where the start is 0. HSE06 was run on each inner image whose r²SCAN+rVV10 energy over the start is positive and exceeds 80% of HSE06's at that top, and its highest counts as its top. Its own path wasn't relaxed.", "energy_by_image_meV_per_formula_unit": {"2": 37.0, "3": 56.1, "4": 61.2, "5": 60.3, "6": 59.8, "7": 60.3, "8": 61.2, "9": 55.9, "10": 37.3}}, "another_way": "In r²SCAN+rVV10 this band keeps an antipolar shift halfway, as the Pbcn structure does. A second band to the same state, begun by the tetragonal structure, has a barrier of 83.3 meV per formula unit. So this route's other values aren't for the lowest way to that state.", "polarisation_uC_per_cm2": {"r²SCAN+rVV10": 56.0, "r²SCAN": 54.2, "PBEsol": 56.4, "LDA": 58.8}, "steepest_slope_as_a_field_there_and_back_MV_per_cm": {"r²SCAN+rVV10": [16.5, 16.5], "r²SCAN": [14.3, 14.3], "PBEsol": [15.7, 15.7], "LDA": [16.9, 17.3]}, "reversed_state's_energy_meV_per_formula_unit": {"r²SCAN+rVV10": 0.0, "r²SCAN": 0.0, "PBEsol": 0.0, "LDA": 0.0}, "antipolar_shift_near_halfway_A": {"r²SCAN+rVV10": 0.23, "r²SCAN": 0.25, "PBEsol": 0.23, "LDA": 0.19}, "r²SCAN+rVV10": {"polarisation_normal_to_the_film_uC_per_cm2": 33.0, "anions'_mean_travel_against_the_cations_A": 0.586, "effective_charge_of_an_anion_over_that_travel_e": -1.95, "images": {"charge_switched_uC_per_cm2": [0.0, 9.8, 20.9, 31.5, 40.9, 49.1, 56.4, 63.4, 71.6, 80.8, 91.2, 102.2, 112.0], "energy_meV_per_formula_unit": [0.0, 17.4, 54.0, 80.6, 91.2, 93.2, 93.2, 93.2, 91.0, 80.4, 54.4, 17.8, 0.0], "largest_force_left_eV_per_A": 0.04}}, "top": {"r²SCAN+rVV10": {"a_b_c_A": [5.403, 4.978, 5.123], "angles_deg": [88.4, 86.2, 87.4], "volume_per_cation_site_A3": 34.32, "by_element": {"Hf": {"coordination": 6.0, "bond_A": 2.095, "bader_charge_e": 2.73}, "O": {"coordination": 3.0, "bond_A": 2.099, "bader_charge_e": -1.36}}, "mean_anion_shifts_from_fluorite_A": {"tetragonal_along_a": 0.407, "polar_along_c": -0.002, "antipolar_along_c": 0.229}, "mean_stress_in_the_plane_GPa": -2.4}, "gap_eV": {"r²SCAN+rVV10": 5.35, "HSE06": 6.54}}}, "across the cation planes": {"motion": "The threefold oxygens go on through a plane of cations, by the Pbcm structure. That moves charge the opposite way to the other two routes.", "barrier_meV_per_formula_unit": {"r²SCAN+rVV10": 162.6, "r²SCAN": 176.3, "PBEsol": 165.6, "LDA": 162.9, "HSE06": 191.1}, "polarisation_uC_per_cm2": {"r²SCAN+rVV10": 67.1, "r²SCAN": 68.2, "PBEsol": 66.8, "LDA": 66.5}, "steepest_slope_as_a_field_there_and_back_MV_per_cm": {"r²SCAN+rVV10": [17.3, 17.2], "r²SCAN": [18.2, 18.2], "PBEsol": [17.7, 17.7], "LDA": [18.0, 18.0]}, "reversed_state's_energy_meV_per_formula_unit": {"r²SCAN+rVV10": 0.0, "r²SCAN": 0.0, "PBEsol": 0.0, "LDA": 0.0}, "r²SCAN+rVV10": {"polarisation_normal_to_the_film_uC_per_cm2": 39.6, "anions'_mean_travel_against_the_cations_A": 0.671, "effective_charge_of_an_anion_over_that_travel_e": -2.04, "images": {"charge_switched_uC_per_cm2": [0.0, 7.3, 17.8, 32.1, 48.9, 67.0, 85.3, 102.2, 116.5, 126.9, 134.2], "energy_meV_per_formula_unit": [0.0, 9.5, 40.8, 91.1, 141.2, 162.4, 140.9, 90.6, 40.5, 9.3, 0.0], "largest_force_left_eV_per_A": 0.04}}, "top": {"r²SCAN+rVV10": {"a_b_c_A": [5.241, 4.961, 4.942], "angles_deg": [90.7, 89.8, 89.4], "volume_per_cation_site_A3": 32.12, "by_element": {"Hf": {"coordination": 6.1, "bond_A": 2.107, "bader_charge_e": 2.72}, "O": {"coordination": 3.0, "bond_A": 2.094, "bader_charge_e": -1.36}}, "mean_anion_shifts_from_fluorite_A": {"tetragonal_along_a": 0.37, "polar_along_c": 0.618, "antipolar_along_c": 0.618}, "mean_stress_in_the_plane_GPa": -2.1}, "gap_eV": {"r²SCAN+rVV10": 4.93, "HSE06": 5.91}}}}, "easiest_uniform_route": {"r²SCAN+rVV10": "with the layers changing roles or by the tetragonal structure (within 2 meV)", "r²SCAN": "with the layers changing roles", "note": "r²SCAN+rVV10 counts the second band with the layers changing roles. The other methods have only the first bands."}, "lowest_free_path_found": {"search": "PET-MAD relaxed 14 paths, towards 3 reversed states. The one that was kept, by its r²SCAN+rVV10 top, began as the route across the cation planes, taken by single rows of oxygen. It has 8 high summits in PET-MAD, of which r²SCAN+rVV10 refined 2. No path began from the second, lower band with the layers changing roles, which might have led to a lower one.", "barrier_meV_per_formula_unit": {"r²SCAN+rVV10": 42.0, "r²SCAN": 42.0, "PBEsol": 38.9, "LDA": 41.7, "HSE06": 40.9}, "PET-MAD": {"deepest_well_on_the_way_under_both_polar_states_meV_per_formula_unit": 18}, "r²SCAN+rVV10": {"barrier_eV_per_cell": 1.34, "barrier_over_the_lowest_uniform_one": 0.5, "rows_of_oxygen_at_the_top": {"under a fifth of the way": 0, "on their way": 4, "over four fifths of the way": 4}}, "top": {"r²SCAN+rVV10": {"a_b_c_A": [5.176, 5.028, 5.076], "angles_deg": [88.4, 89.1, 89.4], "volume_per_cation_site_A3": 33.01, "by_element": {"Hf": {"coordination": 6.7, "bond_A": 2.126, "bader_charge_e": 2.73}, "O": {"coordination": 3.4, "bond_A": 2.122, "bader_charge_e": -1.36}}, "mean_anion_shifts_from_fluorite_A": {"tetragonal_along_a": 0.303, "polar_along_c": 0.848, "antipolar_along_c": 0.849}, "mean_stress_in_the_plane_GPa": -1.2}, "gap_eV": {"r²SCAN+rVV10": 5.06, "HSE06": 6.23}}}, "changes": {"from": "HfO2, as a (111) film at 0% biaxial strain", "the barrier to uniform reversal by the tetragonal structure, in meV per formula unit": {"r²SCAN+rVV10": -2.5, "r²SCAN": -3.3, "PBEsol": -2.7, "LDA": -2.2, "HSE06": -6.4, "methods_agree_on_the_sign": "yes"}, "the barrier to uniform reversal with the layers changing roles, in meV per formula unit": {"r²SCAN+rVV10": -1.4, "r²SCAN": 3.5, "PBEsol": -2.7, "LDA": -10.5, "HSE06": 1.9, "methods_agree_on_the_sign": "no"}, "the barrier to uniform reversal across the cation planes, in meV per formula unit": {"r²SCAN+rVV10": -8.5, "r²SCAN": -8.1, "PBEsol": -7.8, "LDA": -8.8, "HSE06": -9.2, "methods_agree_on_the_sign": "yes"}, "the barrier on the lowest free path found, in meV per formula unit": {"r²SCAN+rVV10": -20.4, "r²SCAN": -24.7, "PBEsol": -22.3, "LDA": -19.4, "methods_agree_on_the_sign": "yes"}, "the polarisation that reverses by the tetragonal structure, in μC/cm²": {"r²SCAN+rVV10": 2.1, "r²SCAN": 2.1, "PBEsol": 2.0, "LDA": 2.0, "methods_agree_on_the_sign": "yes"}, "the polarisation that reverses across the cation planes, in μC/cm²": {"r²SCAN+rVV10": -1.0, "r²SCAN": -1.1, "PBEsol": -0.9, "LDA": -0.9, "methods_agree_on_the_sign": "yes"}}, "r²SCAN+rVV10_structure_at_the_top_by_the_tetragonal_structure": {"cell_A": [[10.392, 0.13, 0.099], [0.035, 10.067, 0.099], [0.035, 0.13, 10.085]], "fractional_positions": {"Hf": "0.9948 0.0004 0.0236; 0.9948 0.0004 0.5236; 0.0034 0.2468 0.2743; 0.0034 0.2468 0.7743; 0.9948 0.5004 0.0236; 0.9948 0.5004 0.5236; 0.0034 0.7468 0.2743; 0.0034 0.7468 0.7743; 0.2558 0.0035 0.2777; 0.2558 0.0035 0.7777; 0.2459 0.2499 0.0270; 0.2459 0.2499 0.5270; 0.2558 0.5035 0.2777; 0.2558 0.5035 0.7777; 0.2459 0.7499 0.0270; 0.2459 0.7499 0.5270; 0.4949 0.0004 0.0236; 0.4949 0.0004 0.5236; 0.5033 0.2467 0.2743; 0.5033 0.2467 0.7743; 0.4949 0.5004 0.0236; 0.4949 0.5004 0.5236; 0.5033 0.7467 0.2743; 0.5033 0.7467 0.7743; 0.7559 0.0036 0.2777; 0.7559 0.0036 0.7777; 0.7459 0.2499 0.0270; 0.7459 0.2499 0.5270; 0.7558 0.5036 0.2777; 0.7558 0.5036 0.7777; 0.7459 0.7499 0.0270; 0.7459 0.7499 0.5270", "O": "0.1484 0.1184 0.1475; 0.1030 0.1195 0.3978; 0.1484 0.1184 0.6475; 0.1030 0.1195 0.8978; 0.0928 0.3646 0.1351; 0.1558 0.3665 0.3857; 0.0928 0.3646 0.6351; 0.1558 0.3665 0.8857; 0.1484 0.6184 0.1475; 0.1030 0.6195 0.3978; 0.1484 0.6184 0.6475; 0.1030 0.6195 0.8978; 0.0928 0.8646 0.1351; 0.1558 0.8665 0.3857; 0.0928 0.8646 0.6351; 0.1558 0.8665 0.8857; 0.3994 0.1314 0.1470; 0.3519 0.1320 0.3971; 0.3993 0.1314 0.6470; 0.3519 0.1320 0.8971; 0.3419 0.3852 0.1352; 0.4070 0.3851 0.3851; 0.3419 0.3852 0.6352; 0.4070 0.3851 0.8851; 0.3994 0.6314 0.1470; 0.3519 0.6320 0.3971; 0.3994 0.6314 0.6470; 0.3519 0.6320 0.8971; 0.3419 0.8852 0.1352; 0.4070 0.8851 0.3851; 0.3419 0.8852 0.6352; 0.4070 0.8851 0.8851; 0.6484 0.1184 0.1476; 0.6030 0.1196 0.3978; 0.6484 0.1184 0.6476; 0.6030 0.1196 0.8978; 0.5928 0.3646 0.1351; 0.6557 0.3666 0.3858; 0.5928 0.3646 0.6351; 0.6557 0.3666 0.8858; 0.6484 0.6184 0.1476; 0.6030 0.6196 0.3978; 0.6484 0.6184 0.6476; 0.6030 0.6196 0.8978; 0.5928 0.8646 0.1351; 0.6557 0.8666 0.3858; 0.5928 0.8646 0.6351; 0.6557 0.8666 0.8858; 0.8993 0.1314 0.1470; 0.8519 0.1320 0.3971; 0.8993 0.1314 0.6470; 0.8519 0.1320 0.8971; 0.8419 0.3853 0.1352; 0.9070 0.3851 0.3851; 0.8419 0.3853 0.6352; 0.9070 0.3851 0.8851; 0.8993 0.6314 0.1470; 0.8519 0.6320 0.3971; 0.8993 0.6314 0.6470; 0.8519 0.6320 0.8971; 0.8419 0.8853 0.1352; 0.9071 0.8851 0.3851; 0.8419 0.8853 0.6352; 0.9071 0.8851 0.8851"}}, "notes_on_the_results": {"doubts": ["In LDA the band with the layers changing roles turns sharply at its highest image, which thus wasn't climbing when the band ended. So that barrier is only that image's height, and may be no saddle's."]}, "run_times": ["tighter r²SCAN+rVV10 relaxations of the phases in our DFT code, 6 runs (96 atoms): 50 to 199 s each on 8 vCPUs (AMD EPYC, Intel Xeon).", "one route's r²SCAN+rVV10 relaxations and elastic bands in our DFT code, with starts and steps from PET-MAD, 3 runs (96 atoms): 998 to 1,043 s each on 4 vCPUs (AMD EPYC).", "a search for paths with PET-MAD, and its r²SCAN+rVV10 saddles in our DFT code (96 atoms): 961 s on 8 vCPUs (AMD EPYC).", "a search for paths with PET-MAD, and its r²SCAN+rVV10 saddles in our DFT code (96 atoms): 1,697 s on 16 vCPUs (AMD EPYC).", "r²SCAN+rVV10 single points in our DFT code, with a search for lower electronic states and Bader charges (96 atoms): 1,176 s on 16 vCPUs (AMD EPYC).", "the phases, bands and saddle relaxed again in r²SCAN, in our DFT code, with steps from PET-MAD (96 atoms): 2,043 s on 8 vCPUs (AMD EPYC).", "tighter r²SCAN relaxations of the phases in our DFT code (96 atoms): 1,404 s on 8 vCPUs (Intel Xeon).", "r²SCAN single points in our DFT code, with a search for lower electronic states (96 atoms): 573 s on 16 vCPUs (Intel Xeon 6975P-C).", "the phases, bands and saddle relaxed again in PBEsol, in our DFT code, with steps from PET-MAD (96 atoms): 1,352 s on 8 vCPUs (AMD EPYC).", "tighter PBEsol relaxations of the phases in our DFT code (96 atoms): 168 s on 8 vCPUs (AMD EPYC).", "PBEsol single points in our DFT code, with a search for lower electronic states (96 atoms): 125 s on 16 vCPUs (AMD EPYC).", "the phases, bands and saddle relaxed again in LDA, in our DFT code, with steps from PET-MAD (96 atoms): 1,826 s on 8 vCPUs (AMD EPYC).", "tighter LDA relaxations of the phases in our DFT code (96 atoms): 239 s on 8 vCPUs (AMD EPYC).", "LDA single points in our DFT code, with a search for lower electronic states (96 atoms): 125 s on 16 vCPUs (AMD EPYC).", "HSE06 single points in our DFT code, with a search for lower electronic states (96 atoms): 72 s on one H200.", "r²SCAN+rVV10 single points in our DFT code, with a search for lower electronic states and Berry phases (96 atoms): 1,735 s on 8 vCPUs (AMD EPYC).", "r²SCAN single points in our DFT code, with a search for lower electronic states and Berry phases (96 atoms): 1,672 s on 16 vCPUs (AMD EPYC).", "PBEsol single points in our DFT code, with a search for lower electronic states and Berry phases (96 atoms): 311 s on 16 vCPUs (AMD EPYC).", "LDA single points in our DFT code, with a search for lower electronic states and Berry phases (96 atoms): 334 s on 16 vCPUs (AMD EPYC).", "one route's r²SCAN+rVV10 relaxations and elastic bands in our DFT code, with starts and steps from PET-MAD (96 atoms): 3,886 s on 8 vCPUs (Intel Xeon).", "r²SCAN+rVV10 single points in our DFT code, with a search for lower electronic states (96 atoms): 233 s on 16 vCPUs (Intel Xeon).", "HSE06 single points in our DFT code, with a search for lower electronic states (96 atoms): 76 s on one H100."]}